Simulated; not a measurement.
{"formula": "Ba2MgBr6", "space_group": "P2_1/c", "property": "electric field gradients and quadrupole couplings", "method": {"name": "r²SCAN+rVV10", "program": "dft", "known_error": "In our tests on 74 crystals, 83 quadrupole couplings of various elements lay typically 10% from the measured ones, and within 25% four times in five, though small ones can be far off."}, "notes": ["The gradients are for atoms at rest. Vzz is the tensor's principal value of largest size. A coupling is the size of eQVzz/h, for the isotope's tabulated quadrupole moment Q (Stone, IAEA, INDC(NDS)-0833, 2021). A site's number counts its element's sites in the structure's order.", "The remaining notes are on the crystal's structure and ground state.", "The gap of a halide in r²SCAN+rVV10 is typically 25 to 35% too narrow, by our tests."], "caution": "Some of these results are doubtful; see the notes after them.", "values": {"sites": {"Ba": {"Vzz_1e21_V_per_m2": -3.4, "asymmetry": 0.94, "isotope": "137Ba", "quadrupole_coupling_size_MHz": 19.4, "highest_NQR_line_MHz": 11.0}, "Mg": {"Vzz_1e21_V_per_m2": 0.66, "asymmetry": 0.91, "isotope": "25Mg", "quadrupole_coupling_size_MHz": 3.19, "highest_NQR_line_MHz": 0.855}, "Br1": {"Vzz_1e21_V_per_m2": 5.72, "asymmetry": 0.84, "Vzz_axis": "at 24° to its shortest bond (to Mg)", "isotope": "79Br", "quadrupole_coupling_size_MHz": 42.7, "highest_NQR_line_MHz": 23.7}, "Br2": {"Vzz_1e21_V_per_m2": -11.3, "asymmetry": 0.56, "Vzz_axis": "at 72° to its shortest bond (to Mg)", "isotope": "79Br", "quadrupole_coupling_size_MHz": 84.1, "highest_NQR_line_MHz": 44.1}, "Br3": {"Vzz_1e21_V_per_m2": -4.61, "asymmetry": 0.73, "Vzz_axis": "at 84° to its shortest bond (to Mg)", "isotope": "79Br", "quadrupole_coupling_size_MHz": 34.4, "highest_NQR_line_MHz": 18.7}}}, "structure": {"cell": {"a": 6.942, "b": 8.222, "c": 12.094, "beta": 123.51}, "sites": [["Ba", "4e", 0.2854, 0.1036, 0.743], ["Mg", "2a", 0, 0, 0], ["Br", "4e", 0.1616, 0.019, 0.2538], ["Br", "4e", 0.2116, 0.7055, 0.0479], ["Br", "4e", 0.3678, 0.1673, 0.046]], "relaxed_in": "r²SCAN+rVV10", "starting_structure": "a calculated one from the Alexandria database"}, "ground_state": {"method": "r²SCAN+rVV10", "program": "dft", "energy_above_hull_meV_per_atom": 7, "magnetic_order": "none"}, "notes_on_the_results": {"notes": ["By Löwdin's projections, Br1's p orbital along the axis of Vzz holds 1.84 electrons, and the two across it 1.85 each on average; Br2's p orbital along the axis of Vzz holds 1.90 electrons, and the two across it 1.82 each on average; Br3's p orbital along the axis of Vzz holds 1.84 electrons, and the two across it 1.84 each on average. These counts move charge from anions to cations, so they compare only between sites with like neighbours, and to about 0.03 electron. In our tests an imbalance of under 0.2 electron followed the gradient poorly.", "Where the asymmetry is near 1, Vzz's sign and axis say little."]}, "run_times": {"this_property": ["r²SCAN+rVV10 single point with electric field gradients (18 atoms, 72 k-points): 18 s on 16 vCPUs (Intel Xeon).", "r²SCAN+rVV10 single point (18 atoms, 72 k-points): 28 s on 16 vCPUs (Intel Xeon).", "Together these used 12 vCPU-minutes."]}}